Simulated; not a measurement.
{"formula": "WCoRuIr", "space_group": "Pmmm", "property": "magnetic moments under pressure", "method": {"name": "r²SCAN, from cells of slightly less and more volume with the shape and atoms relaxed, at 0 K", "program": "dft", "known_error": "In our tests of r²SCAN on three strongly magnetic metals, the net moment's fall with pressure was within 12% of the measured one in two of them, but three times too small in YFe₂, and in 29 crystals whose d ln m/d ln V was 1 or more, another meta-GGA found no magnetic order in half, and typically differed by a factor of two in the rest."}, "notes": ["The values leave out spin–orbit coupling.", "The remaining notes are on the crystal's structure and ground state.", "r²SCAN puts the magnetic metals Cr, Fe and Co too low in energy beside many of their compounds, so one that has been made can seem unstable, most of all where that element is among its competing phases."], "caution": "The crystal's structure or ground state is in some doubt; see the notes after the results.", "values": {"log_moment_slope_with_log_volume": 7.11, "hydrostatic_bulk_modulus_GPa": 302}, "structure": {"cell": {"a": 3.715, "b": 3.77, "c": 3.837}, "sites": [["W", "1a", 0, 0, 0], ["Co", "1g", 0, 0.5, 0.5], ["Ru", "1f", 0.5, 0.5, 0], ["Ir", "1d", 0.5, 0, 0.5]], "relaxed_in": "r²SCAN", "starting_structure": "a calculated one from the Alexandria database"}, "ground_state": {"method": "r²SCAN", "program": "dft", "energy_above_hull_meV_per_atom": 115, "magnetic_order": "antiferromagnetic"}, "notes_on_the_results": {"notes": ["With 2% less and more volume (steps of 0.02 in ln V), and the shape and atoms relaxed, in the same magnetic order, the pressure changes by +6.32 and −5.77 GPa, which is a bulk modulus of 302 GPa. Each 1% of volume changes a by 0.29%, b by 0.39% and c by 0.33%.", "The integral of the spin density's size, which is 0.32 μB per atom, changes by −15.58% when squeezed and by +12.86% when stretched, so d ln m/d ln V is 7.11.", "The remaining notes are on the crystal's structure and ground state.", "Only some starts reach its moments, and DFT often gives such a metal moments that the real one lacks, so this one's may not be real."]}, "run_times": {"this_property": ["r²SCAN relaxation in a fixed cell, 6 runs (8 atoms, 800 k-points, spin-polarised, 1 step): 9 to 31 s each on 16 vCPUs, summing to 2.0 min."]}}